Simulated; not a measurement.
{"formula": "NbWMo2", "space_group": "P4/mmm", "property": "optical response and colour of a metal", "method": {"name": "r²SCAN", "program": "dft", "known_error": "In our tests on 21 metals, its reflectance near 633 nm missed the measured one by 4 percentage points in the median, but by 19 to 28 in copper, TiN and AuAl₂, and in an earlier test by 38 in VN."}, "notes": ["The spectrum is that of independent particles, without local fields or spin–orbit coupling. The free electrons' damping isn't calculated, but taken as 0.1 eV. The transitions between bands are smeared by 0.1 eV, and their lifetimes, which would smooth peaks and dips, are left out.", "A reflectance is a flat surface's at normal incidence, and the colour is that of its mirror reflection in daylight. They and ε are means over polarisations. The film is free-standing and has that mean ε, and the sunlight is AM1.5G. The sphere is far smaller than the wavelength, and a value for a range is a mean over photon energy. The dip is the lowest clear local minimum from 390 to 750 nm, and its place is only rough.", "The lowest plasmon is taken as the first energy at which ε₁ rises through zero with an ε₂ under 2, or under 5 if that zero is sharp. The strongest peak of energy loss can lie far higher. Over 8 eV ε₁ often grazes zero, so the plasmon can be many eV wide, and another zero could have counted. Its energy hasn't been tested against measurement."], "values": {"unscreened_plasma_energy_of_free_electrons_eV": 7.66, "polarisation_of_plasmon_and_onset": "none, as they are those of the mean ε", "lowest_plasmon_eV": 11.27, "interband_onset_eV": null, "reflectance_percent": {"450 nm": 58, "550 nm": 54, "633 nm": 58, "650 nm": 60}, "permittivity_at_633_nm": {"ε1": -2.7, "ε2": 23}, "dip_in_reflectance": {"wavelength_nm": 550, "reflectance_percent": 54}, "interband_ε2": {"0.5 eV": 18, "0.75 eV": 17, "1 eV": 28, "1.25 eV": 36, "1.5 eV": 36, "2 eV": 22, "3 eV": 22, "5 eV": 21}, "plasmonic_quality_−ε1/ε2_at_633_nm": 0.12, "colour_CIELAB": {"L*": 79, "a*": 3, "b*": -2, "C*": 4}, "sunlight_absorbed_by_an_opaque_piece_percent": 35, "daylight_through_a_10_nm_film_percent": 19, "width_of_hyperbolic_range_eV": 0.0, "absorption_of_a_small_sphere_in_water_um2_per_um3": {"400 to 700 nm": 11, "700 to 1350 nm": 3.9}, "mean_interband_ε2_from_800_to_2500_nm": 28}, "structure": {"cell": {"a": 3.186, "c": 6.387}, "sites": [["Nb", "1a", 0, 0, 0], ["W", "1b", 0, 0, 0.5], ["Mo", "2h", 0.5, 0.5, 0.255]], "relaxed_in": "r²SCAN", "starting_structure": "a calculated one from the Open Quantum Materials Database"}, "ground_state": {"method": "r²SCAN", "program": "dft", "energy_above_hull_meV_per_atom": 16, "magnetic_order": "none"}, "notes_on_the_results": {"notes": ["The mean ε₁ first rises through zero at 2.07 eV, but with an ε₂ of 22 that is too damped to count as a plasmon. The lowest zero that is sharp, or has little loss, is the plasmon at 11.27 eV.", "Up to 8 eV, the mean ε₂ of the transitions between bands has local peaks of 36 at 1.4 eV and 26 at 4.4 eV. It is already over 1 at 0.3 eV, the lowest energy that is looked at, so no onset is given. A clear window, in which it stays under 1 just above the plasmon, is looked for only where the plasmon lies under 5 eV.", "The absorption of a small sphere of it in water has no strong, clear peak between 0.5 and 5 eV, but rises to 25 μm² per μm³ by 5 eV. The sphere's plasmon needs ε₁ near −3.5 and a small ε₂.", "From 3.00 eV to 3.40 eV, ε₁ is negative for one polarisation and positive for another, and that is the widest of several such stretches. But to count as hyperbolic it has to be larger in size than ε₂ in both, and no such range is 0.05 eV wide. Within that stretch it comes nearest at 3.28 eV, where ε is 0.44 + 21i across c and −0.37 + 21i along c.", "The remaining notes are on the crystal's structure and ground state.", "The crystal lies 16 meV per atom above another structure of this formula, one from OQMD in space group Fm-3m."]}, "run_times": {"this_property": ["r²SCAN single point with independent-particle optics (4 atoms, 968 k-points, 484-point k-mesh for the optics, 69 bands, k·p interpolation between the k-points): 79 s on 4 vCPUs (Intel Xeon)."]}}